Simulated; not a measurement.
{"formula": "SrTa2O3(PO4)2", "space_group": "R-3m", "property": "spin–orbit splittings at the band edges", "method": {"name": "r²SCAN with spin–orbit coupling", "program": "dft", "known_error": "In our tests on 11 semiconductors with no atom heavier than tellurium, r²SCAN's split-off energies were typically 5% under the measured ones (in Carrier and Wei, arXiv:cond-mat/0403409), while its gaps are usually too narrow, and its spin splittings have had only one test against measurement (Sakano et al., arXiv:1205.3005)."}, "notes": ["The bands, and so the gap, were made self-consistent with spin–orbit coupling, with no atom moved.", "The crystal has an inversion, which with time reversal keeps every level twofold, so no band's spins are split.", "The remaining notes are on the crystal's structure and ground state.", "In a wide-gap oxide of Ti, V, Nb, Ta, Mo or W, the gap in r²SCAN is typically 0 to 15% below the measured edge of absorption, by our tests."], "values": {"r²SCAN_gap_without_the_coupling_eV": 3.17, "r²SCAN_gap_with_the_coupling_eV": 3.08, "valence_top_at": "Γ", "conduction_bottom_at": "Γ", "valence_spin_splitting_meV": 0, "valence_spin_splitting_coefficient_α_eV_Å": 0, "conduction_split_off_energy_eV": 0.44, "conduction_spin_splitting_meV": 0, "conduction_spin_splitting_coefficient_α_eV_Å": 0}, "structure": {"cell": {"a": 5.268, "c": 27.808}, "sites": [["Sr", "3a", 0, 0, 0], ["Ta", "6c", 0, 0, 0.1272], ["P", "6c", 0, 0, 0.3937], ["O", "6c", 0, 0, 0.3398], ["O", "9d", 0.5, 0, 0.5], ["O", "18h", 0.1594, 0.8406, 0.5866]], "relaxed_in": "r²SCAN", "starting_structure": "a calculated one, made by putting other elements into a structure from the Materials Project or the Crystallography Open Database and relaxing it with the learned potential PET-OMat"}, "ground_state": {"method": "r²SCAN", "program": "dft", "energy_above_hull_meV_per_atom": 32, "magnetic_order": "none"}, "notes_on_the_results": {"notes": ["Without the coupling, the valence edge at Γ has three levels within 189 meV. With it, the second pair of levels there lies 24 meV lower than the first, and the third 198 meV lower. The closest fit to one threefold level has a split-off energy of 36 meV. That doesn't count as a value, since unrelated levels can fit so small an energy by chance.", "Without the coupling, the conduction edge at Γ has three levels within 274 meV. With it, the second pair of levels there lies 211 meV higher than the first, and the third 594 meV higher. That fits one threefold level which the crystal field has split, with a split-off energy of 444 meV, though the levels' orbitals weren't examined."]}, "run_times": {"this_property": ["r²SCAN+SOC single point with band energies (16 atoms, 49 k-points, with a search for the band edges over many further k-points): 16 s on 16 vCPUs (AMD EPYC)."]}}